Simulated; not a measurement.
{"formula": "C10H4O2S2", "space_group": "P2_1/c", "property": "refractive index and optical absorption", "method": {"name": "r²SCAN+rVV10 by independent particles, moved to HSE06's gap, without excitons, local fields, phonons or spin–orbit coupling", "program": "dft", "known_error": "In our tests on three crystals of molecules or rare-gas atoms the refractive index was 6 to 9% too high, partly because their relaxed cells are denser than the measured ones."}, "notes": ["Local fields, which are strong in a molecule or a molecular ion, would lower the index most along its bonds, and can halve the birefringence, though they hardly changed a carbonate's.", "The onsets rest on HSE06's gap, which is too narrow in such crystals, and leave out excitons, which lower a real edge and so take back much of that error, or reverse it. In our two tests, that gap lay 0.3 and 0.4 eV above the measured edge of absorption.", "Coordinates of k are in the reciprocal axes of the conventional cell."], "caution": "The crystal's structure or ground state is in some doubt; see the notes after the results.", "values": {"refractive_index_at_long_wavelengths": 2.07, "electronic_permittivity": 4.27, "refractive_index_at_589_nm": 2.24, "refractive_index_at_589_nm_by_polarisation": {"at 25° from c": 1.95, "along b": 2.2, "at 38° from a": 2.53}, "birefringence_at_long_wavelengths": 0.479, "birefringence_at_589_nm": 0.576, "abbe_number": null, "onset_of_direct_absorption_at_1_per_μm_eV": 2.72, "onset_above_band_gap_eV": 0.27, "onset_of_direct_absorption_at_10_per_μm_eV": 2.9, "direct_absorption_at_589_nm_per_μm": 0, "efficiency_of_an_ideal_solar_cell_0.5_μm_thick_by_direct_absorption_percent": 7.5}, "structure": {"cell": {"a": 5.466, "b": 5.779, "c": 13.376, "beta": 103.33}, "sites": [["C", "4e", 0.0745, 0.2013, 0.4518], ["C", "4e", 0.0945, 0.5593, 0.6844], ["C", "4e", 0.1112, 0.1015, 0.8945], ["C", "4e", 0.1596, 0.6, 0.0845], ["C", "4e", 0.2532, 0.1045, 0.5414], ["H", "4e", 0.1207, 0.0789, 0.2402], ["H", "4e", 0.2785, -0.0055, 0.9112], ["O", "4e", 0.4618, 0.1878, 0.5771], ["S", "4e", 0.3309, 0.745, 0.1884]], "relaxed_in": "r²SCAN+rVV10", "starting_structure": "a measured one from the Crystallography Open Database"}, "ground_state": {"method": "r²SCAN+rVV10", "program": "dft", "energy_above_hull_meV_per_atom": 273, "magnetic_order": "none"}, "notes_on_the_results": {"notes": ["Every transition is moved up by 0.66 eV, which makes the least direct gap 2.70 eV, as in HSE06. The band gap in HSE06 is 2.46 eV, and without phonons nothing is absorbed between the two.", "The transition across r²SCAN+rVV10's least direct gap, at the zone-boundary point k = (0.5, 0, 0), is forbidden or nearly so: its Kane energy 2|p|²/m is under 0.01 eV. The first transition at that point whose mean Kane energy is 1 eV or more lies 0.82 eV higher.", "The polarisations' onsets lie close together: their spread, from where one reaches 1 per μm to where all do, is 0.05 eV.", "Up to 10 eV, the mean ε₂, smoothed by 0.1 eV, has peaks of 5.6 at 3.7 eV, 5.3 at 4.9 eV, 3.7 at 6.4 eV and 1.7 at 8.1 eV.", "The mean index rises by 0.2259 from 656 to 486 nm, for an Abbe number of 5.5, which doesn't count, since the crystal absorbs at or near those wavelengths.", "Sunlight (AM1.5G) offers 6.7 mA/cm² above the band gap of 2.46 eV, of which a film 500 nm thick on a mirror, with no reflection at its front, absorbs 3.8 by direct transitions. With only the radiative loss of a perfect absorber with that gap, a film's efficiency would be 7.5%.", "The remaining notes are on the crystal's structure and ground state.", "Its volume ends 7% smaller than in the measured structure from which it began. The calculation leaves out thermal and zero-point expansion.", "In our tests on crystals of molecules, so narrow a gap in r²SCAN+rVV10 was typically 25 to 40% narrower than HSE06's, which may itself be too narrow."]}, "run_times": {"this_property": ["HSE06 single point with band energies (36 atoms, 24 k-points, bands at 6 k-points): 22 s on 16 vCPUs (AMD EPYC).", "r²SCAN+rVV10 single point with independent-particle optics (36 atoms, 40 k-points, 20-point k-mesh for the optics, 163 bands, k·p interpolation between the k-points): 23 s on 16 vCPUs (AMD EPYC).", "r²SCAN+rVV10 single point with independent-particle optics (36 atoms, 40 k-points, 1 k-point for the optics, 49 empty bands): 16 s on 16 vCPUs (Intel Xeon).", "Together these used 16 vCPU-minutes."]}}